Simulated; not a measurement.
{"formula": "Ce2O2S", "space_group": "P-3m1", "property": "lattice thermal conductivity", "of": {"temperature_K": 300}, "method": {"name": "the phonons' Boltzmann equation with three-phonon, four-phonon and isotope scattering but none by spins, and wave-like tunnelling between branches, on forces from r²SCAN", "program": "The DFT code, phono3py 4.13 and FourPhonon 1.3, with our own scripts for the force constants", "known_error": "Our test against measurement left out runs that failed such a check."}, "notes": ["The crystal is taken as perfectly ordered, and any mixing of its elements on one kind of site, as in a solid solution, would usually lower the conductivity, and greatly if their masses differ widely.", "Wavevectors q are in the reciprocal axes of the conventional cell.", "The remaining notes are on the crystal's structure and ground state.", "r²SCAN leaves the 4f electron of trivalent Ce at the Fermi level, which can make an insulator a metal. A partly filled 4f shell has several states in r²SCAN, and a calculation can end in one that is up to 0.1 eV per atom above the lowest.", "Beside the open 4f shell of trivalent Ce, Eu or Yb, the gap in r²SCAN usually opens at the 4f levels, and was 4 to 8 times too narrow in our tests on five oxides.", "r²SCAN can choose the wrong magnetic order, or give one to a crystal that really has none."], "caution": "Some of these results are doubtful; see the notes after them.", "structure": {"cell": {"a": 3.989, "c": 6.896}, "sites": [["Ce", "2d", "1/3", "2/3", 0.2811], ["O", "2d", "1/3", "2/3", 0.6284], ["S", "1a", 0, 0, 0]], "relaxed_in": "r²SCAN", "starting_structure": "a calculated one from the Materials Project"}, "values": {"conductivity_W_per_m_K": null}, "ground_state": {"method": "r²SCAN", "program": "dft", "energy_above_hull_meV_per_atom": 0, "magnetic_order": "ferromagnetic", "kind_of_order_is_decided_in_this_method": false}, "notes_on_the_results": {"notes": ["The conductivity isn't settled, since the fitted force constants miss the cubic forces by 28.0%, where the limit is 25%. That is a failure of the fit, which in a magnet or a metal can come of the electrons changing their state as the atoms move.", "The solution itself came to 7.52 W/(m K), as a mean over directions. That and the figures below may be far off, and count as no values. The force constants were fitted to the forces in 68 randomly displaced supercells, without the long-range forces of Born charges, for which the crystal's gap in r²SCAN is too narrow.", "By direction, the solution came to 7.85 W/(m K) in the plane of a and b, and 6.87 along c.", "The forces are those of the ferromagnetic state that was calculated, at 0 K. Its spins then have less symmetry than the crystal, so the fit averages the force constants over their domains, and misses the harmonic forces by 4.2%. Heat that the spins carry is left out, and so is their scattering of phonons. That scattering would lower the lattice's part, above all where the spins are disordered. In our test at 300 K, MnF₂, MnO and MnTe, and NiO and Fe₂O₃ with a U, came out at 0.7 to 1.4 times their measured conductivities, but Cr₂O₃ at 3.4 times.", "The heat capacity is 1.95 MJ/(m³ K). In displacements as large as classical thermal motion's, the cubic forces are 16% of the harmonic ones. The strongest bonds set that figure, which says little of a loosely held atom. Over all the modes, most of which carry little heat, the phonons' widths are on average 2.1% of their frequencies. Four-phonon collisions make 3% of the scattering of those that carry the heat.", "Half of the heat is carried by phonons below 60 cm⁻¹, and nine tenths below 133, in a spectrum that reaches 426. Half is carried by free paths of over 48 nm, in modes that hold 1.3% of the heat capacity. Half is carried by phonons that are faster than 2.7 km/s, and half by those that live longer than 17 ps. These medians follow whichever modes still carry the heat, so more scattering can raise them.", "By frequency, in steps of 20 cm⁻¹ from zero, the shares of the heat are 4, 24, 22, 19, 13, 6, 3, 3 and 2%, with 5% above 180. By branch, counted from the lowest at each wavevector, the first 6 carry 32, 25, 27, 4, 5 and 2%, and the other 9 together 4%.", "These are the 8 modes with the largest shares of the heat on this mesh of 2,601 wavevectors, each with its number of equivalent wavevectors, its frequency, speed and lifetime, and their joint share: branch 3 at q = (1/17, 0, 0), ×6, 29 cm⁻¹, 5.1 km/s, 67 ps, 4.4%; branch 3 at q = (0, 0, 1/9), ×2, 28 cm⁻¹, 5.1 km/s, 170 ps, 3.7%; branch 3 at q = (1/17, 0, 1/9), ×6, 41 cm⁻¹, 5.1 km/s, 55 ps, 3.0%; branch 2 at q = (0, 1/17, 1/9), ×6, 23 cm⁻¹, 2.9 km/s, 170 ps, 3.0%; branch 1 at q = (1/17, 0, 0), ×6, 16 cm⁻¹, 2.8 km/s, 110 ps, 2.2%; branch 1 at q = (0, 1/17, 1/9), ×6, 23 cm⁻¹, 2.9 km/s, 100 ps, 1.8%; branch 3 at q = (0, 1/17, 1/9), ×6, 42 cm⁻¹, 5.1 km/s, 30 ps, 1.7%; branch 1 at q = (1/17, 0, 1/9), ×6, 22 cm⁻¹, 2.8 km/s, 82 ps, 1.4%. The modes nearest Γ also stand for the longer waves that the mesh misses, so their shares, and those of the lowest frequencies, depend on the mesh.", "It would be 4% higher without four-phonon scattering, the same with one isotope of each element, and 1% lower by relaxation times, which treat every collision as resisting the flow. Tunnelling between modes gives 1% of it, or 0.11 W/(m K), which is left out of the shares of the heat above. Our own correction for the longest sound waves, which phono3py's mesh samples poorly, gives 10% of the conductivity. In grains of 100 nm, whose walls scatter every phonon, it is 4.61 W/(m K), or 61% as much. Of the heat in those grains, tunnelling aside, half is carried below 78 cm⁻¹ and nine tenths below 163, and the lowest three branches carry 76%. With tunnelling, the conductivity within such a grain is 5.15 W/(m K) along a, 5.15 along b and 3.52 along c.", "By the fitted force constants, the lowest optical mode at Γ is 102 cm⁻¹, moving the atoms mostly perpendicular to c, with 99% of its kinetic energy on Ce; and the lowest mode of the waves that double the cell, at A, is 61 cm⁻¹, moving the atoms mostly perpendicular to c, with 93% of its kinetic energy on Ce. A mode can be low because its atoms are heavy, so these shares needn't show which atom is held most loosely.", "Its harmonic spectrum, by frozen waves, isn't settled, since shifts of the atoms by about 0.003 Å changed the energy or the moments by more than harmonic forces allow. So its stability isn't known, and the same may have spoilt the numbers here.", "The remaining notes are on the crystal's structure and ground state.", "The magnetic order is undecided, since no other order was obtained on this structure.", "The gap depends on the order: in r²SCAN and on the same k-points, another state, with opposed spins and no net moment, has a gap that is 0.20 eV wider.", "A distortion to a lower symmetry shifts atoms by up to 0.01 Å, which is averaged out in the structure that is given."]}, "run_times": {"this_property": ["Drawing of randomly displaced supercells: 1 s on 4 vCPUs (AMD EPYC).", "r²SCAN single point, 72 runs (spin-polarised): from 1.8 min (30 atoms, 3×3×3 k-mesh) to 11 min (50 atoms, 4×4×4 k-mesh) on 16 vCPUs (AMD EPYC), summing to 5.4 h.", "phono3py and FourPhonon, phonon Boltzmann transport with three-phonon scattering and randomly sampled four-phonon processes, after a fit of force constants to given forces (5 atoms, 2,601 three-phonon q-points): 2.8 min on 16 vCPUs (AMD EPYC).", "Together these used 87 vCPU-hours."]}}